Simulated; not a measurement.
{"property": "how strain changes a hop's barrier", "host": "C54 TiSi2", "formula": "TiSi2", "defect": "Nb on a site of Ti paired with a vacancy of Ti", "symbol": "Nb_Ti–v_Ti", "method": "Plane-wave PAW DFT, in a supercell of 96 sites with 4×4×4 k-points, Methfessel–Paxton smearing of 0.2 eV and the defect's own symmetry, at 0 K and without vibrations, dispersion or spin–orbit coupling. The starts are the lowest form and the highest saddle of the lowest path for long-range travel that a search with elastic bands had found in r²SCAN, without strain and with an older build. That path keeps the vacancy within 4.9 Å of the guest. PBEsol relaxed the atoms to 0.005 eV/Å without strain, and to 0.01 at each strain of the series. The saddle, to twice those forces, came from a minimum-mode search on 2×2×2 k-points that tested its curvature and order once but not its ends, and was mostly followed by relaxations across that mode and our own Newton steps along it. r²SCAN and RPBE each moved the atoms again, without strain. Each method has its own lattice and elastic constants, and its cutoff's middle is 390 eV in PBEsol, 450 eV in r²SCAN and 390 eV in RPBE. Each relaxed cell was searched for lower electronic states of that symmetry. A strained one starts from the unstrained structure and magnetic order, so another form may come lower under strain. Dipoles come from the stress less the perfect supercell's, averaged over the defect's own symmetry.", "known_error": "This kind missed its check against measurements. The main methods missed five measured migration volumes, all small and four of them in metals, by 93% of their mean size on average, and one in its sign. PBEsol came within 15% on average of ten activation volumes of diffusion in Cu, Ag, Au and Al, but those are mostly the vacancy's formation. Five interstitials' anisotropies at rest in bcc metals came within 4% on average, though four were measured only as one range. No compound or saddle's anisotropy was checked. The k-mesh suits the barrier and the migration volume, in which its error mostly cancels, but is coarse for each state's own relaxation volume and dipole. ", "definitions": "Strain and stress are positive in tension. The conventional cell's a lies along x and its b in the plane of x and y, and tensors are listed as xx, yy, zz, yz, xz and xy. The elastic dipole is minus the formation energy's slope in the strain, with the atoms' chemical potentials fixed. The relaxation volume is that energy's slope in the pressure, where 1 Å³ is 6.24 meV/GPa. It's the crystal's change of volume at a fixed number of sites. An atom's listed neighbours are only its nearest, and may leave out bonds that are over about a tenth longer. So these volumes and the series leave out the new site that a vacancy's atom may take elsewhere, which its formation volume and enthalpy would include. The barrier is the saddle's energy over the lowest form's, which needn't lie beside it, and leaves out the defect's formation. The migration dipole is the saddle's less the mean over the lowest form's orientations, and a positive migration volume means that pressure raises the barrier. Under biaxial strain the crystal is a film on the named plane with a free face, and under uniaxial stress a bar along the named direction with free sides, both by linear elasticity.", "notes": ["In this host the slopes under biaxial strain or uniaxial stress may depend on the k-mesh. In three of eight repeats on a finer k-mesh in non-cubic metals, a single defect's slope under biaxial strain or uniaxial stress moved by 12 to 17%, while its volume held.", "Another form lay within 0.15 eV of the lowest, and could fall below it under strain."], "host_crystal": {"space_group": "Fddd", "a_b_c_Å": {"PBEsol": [4.761, 8.179, 8.499], "r²SCAN": [4.779, 8.228, 8.52], "RPBE": [4.836, 8.321, 8.611]}, "volume_per_atom_Å3": {"PBEsol": 13.79, "r²SCAN": 13.96, "RPBE": 14.44}, "bulk_modulus_GPa": {"PBEsol": 151, "r²SCAN": 147, "RPBE": 133}, "elastic_constants_in_PBEsol_GPa": {"C11": 336, "C12": 31, "C13": 87, "C22": 338, "C23": 27, "C33": 428, "C44": 76, "C55": 111, "C66": 124}}, "lowest_form": {"structure_in_PBEsol": {"point_group_within_0.04_Å": "1", "in_words": "One Nb has 10 Si at 2.56 to 2.77 Å, and lies on a site of Ti, which in the perfect crystal has 10 neighbours at a mean 2.66 Å. A site of Ti, which in the perfect crystal has 10 neighbours at a mean 2.66 Å, is empty, with 4 Si at 2.38 to 2.42 Å and 6 Si at 2.73 to 2.75 Å from its middle.", "nearest_atoms_Å": ["Nb -1.19 0.00 -2.12", "Si 0.10 0.65 0.10", "Si 0.08 -0.65 4.17", "Si 2.29 0.64 4.17", "Si 2.29 -0.65 0.07", "Si -2.40 -0.73 0.01", "Si 0.02 -0.73 -4.27", "Si -2.40 0.73 -4.28", "Si 1.19 1.33 -2.13", "Si -1.18 -1.35 2.10", "Si -1.20 1.35 2.14", "Si 3.56 -1.35 2.14", "Si 3.56 1.34 2.10", "Si -3.59 1.34 -2.13", "Si 1.22 -1.34 -2.12", "Si -3.59 -1.35 -2.13", "Si 1.19 -2.75 2.12", "Si 1.19 2.75 2.12", "Si -1.20 -2.76 -2.14", "Si -1.19 2.76 -2.12"]}, "Bader_charges_and_volumes_in_PBEsol": "Nb +0.67 e and 14.3 Å³; the perfect host's Si -0.54 e and 15.6 Å³; the perfect host's Ti +1.08 e and 10.2 Å³", "elastic_dipole_eV": {"PBEsol": [-3.6, -0.8, -0.7, 0.0, 0.0, 0.0], "r²SCAN": [-3.6, -0.3, -0.6, 0.0, 0.1, 0.1], "RPBE": [-3.7, -0.9, -1.1, 0.0, 0.1, 0.0]}, "relaxation_volume_Å3": {"PBEsol": -1.9, "r²SCAN": -1.7, "RPBE": -2.3}}, "saddle": {"structure_in_PBEsol": {"point_group_within_0.04_Å": "1", "in_words": "One Nb lies between the sites, with 2 Si at 2.37 to 2.40 Å and 2 Si at 2.58 to 2.62 Å. One Si has 2 Si at 2.28 to 2.29 Å, 1 Nb at 2.40 Å, 3 Ti at 2.48 to 2.50 Å and 1 Si at 2.51 Å, and lies 0.94 Å from a site of Si, which in the perfect crystal has 10 neighbours at a mean 2.65 Å. A site of Ti, which in the perfect crystal has 10 neighbours at a mean 2.66 Å, is empty, with 3 Si at 2.40 to 2.54 Å, 5 Si at 2.72 to 2.87 Å and 2 Si at 3.10 to 3.23 Å from its middle. A site of Ti, which in the perfect crystal has 10 neighbours at a mean 2.66 Å, is empty, with 3 Si at 2.35 to 2.44 Å, 6 Si at 2.72 to 2.85 Å and 1 Si at 3.58 Å from its middle. The host's other largest moves are Si by 0.43 Å and Si by 0.34 Å.", "nearest_atoms_Å": ["Si -0.31 1.74 -1.14", "Nb -0.23 -0.17 0.32", "Si -0.27 3.95 -0.54", "Si 1.03 1.52 -2.98", "Si 0.80 -1.14 -2.61", "Si -1.76 -1.40 1.65", "Si -0.27 -0.44 3.48", "Si -1.40 -2.47 -2.69", "Si 2.00 0.85 3.51", "Si 0.81 -2.48 1.41", "Ti 2.06 2.32 -0.69", "Ti -2.70 2.29 -0.64", "Ti -1.48 0.27 -2.78", "Si -1.56 3.07 -2.86", "Si 2.15 -0.40 -0.63", "Si -1.61 1.69 1.55", "Si -2.71 -0.49 -0.70", "Si 2.05 -3.15 -0.68", "Si -2.69 -3.18 -0.62", "Si -0.32 -4.52 -0.68"]}, "Bader_charges_and_volumes_in_PBEsol": "Nb +0.66 e and 16.8 Å³; Si -0.58 e and 14.6 Å³", "elastic_dipole_eV": {"PBEsol": [1.8, 8.4, 9.7, -1.7, -7.9, 1.1], "r²SCAN": [1.5, 9.7, 10.9, -0.9, -7.5, 0.8], "RPBE": [1.6, 8.6, 9.7, -1.3, -7.1, 1.1]}, "relaxation_volume_Å3": {"PBEsol": 6.9, "r²SCAN": 7.8, "RPBE": 7.7}}, "hop": {"largest_moves_between_its_ends": "Nb by (-1.2, -2.1, -2.2) Å", "barrier_eV": {"PBEsol": 4.79, "r²SCAN": 4.76, "RPBE": 4.49}, "migration_dipole_eV": {"PBEsol": [5.4, 9.3, 10.4, -1.7, -7.9, 1.1], "r²SCAN": [5.1, 10.0, 11.5, -0.9, -7.5, 0.8], "RPBE": [5.3, 9.6, 10.8, -1.3, -7.1, 1.1]}, "migration_volume_Å3": {"PBEsol": 8.7, "r²SCAN": 9.5, "RPBE": 10.1}, "slopes_of_the_barrier": {"meV_per_%_of_biaxial_strain": {"(0 0 1)": {"PBEsol": -119, "r²SCAN": -122, "RPBE": -119}}, "meV_per_%_of_strain_under_uniaxial_stress": {"[1 0 0]": {"PBEsol": -26, "r²SCAN": -24, "RPBE": -24}}}, "classical_rates_with_an_assumed_prefactor_of_1e13_per_s": {"at_400_°C": {"log10_of_hops_per_s": {"PBEsol": -22.8, "r²SCAN": -22.6, "RPBE": -20.6}, "factor_at_1_GPa_of_pressure": {"PBEsol": 0.39, "r²SCAN": 0.36, "RPBE": 0.34}, "range_of_the_methods_in_decades": 2.2}}}, "agreement_of_the_methods": "Each of the defect's volumes and slopes has 3 methods. Of the 5 that aren't close to zero, they agree on every sign, and their range is a median 13% of the largest size.", "series_in_PBEsol": {"hydrostatic_pressure": {"volume_change_%": [-1.5, 0.0, 1.5], "pressure_GPa": [2.35, 0.0, -2.19], "lowest_form": {"mean_distance_from_Nb_to_its_10_nearest_Si_Å": [2.674, 2.687, 2.699], "mean_distance_from_an_empty_site_of_Ti_to_its_neighbours_Å": [2.588, 2.605, 2.622]}, "saddle": {"mean_distance_from_Nb_to_its_4_nearest_Si_Å": [2.481, 2.491, 2.501], "mean_distance_from_an_empty_site_of_Ti_to_its_neighbours_less_any_that_has_left_its_site_Å": [2.723, 2.739, 2.754]}, "barrier_eV": [4.91, 4.787, 4.663]}, "biaxial_strain_on_(0 0 1)": {"strain_%": [-2.0, -1.0, 0.0, 1.0, 2.0], "stress_GPa": [-7.89, -3.73, 0.0, 3.33, 6.28], "volume_change_per_unit_strain": 1.73, "lowest_form": {"mean_distance_from_Nb_to_its_10_nearest_Si_Å": [2.654, 2.67, 2.687, 2.703, 2.719], "mean_distance_from_an_empty_site_of_Ti_to_its_neighbours_Å": [2.565, 2.585, 2.605, 2.625, 2.644]}, "saddle": {"mean_distance_from_Nb_to_its_4_nearest_Si_Å": [2.464, 2.478, 2.491, 2.505, 2.52], "mean_distance_from_an_empty_site_of_Ti_to_its_neighbours_less_any_that_has_left_its_site_Å": [2.702, 2.72, 2.739, 2.757, 2.776]}, "barrier_eV": [4.96, 4.89, 4.787, 4.654, 4.498]}, "uniaxial_stress_along_[1 0 0]": {"strain_%": [-1.0, 0.0, 1.0], "stress_GPa": [-3.27, 0.0, 3.06], "volume_change_per_unit_strain": 0.73, "lowest_form": {"mean_distance_from_Nb_to_its_10_nearest_Si_Å": [2.679, 2.687, 2.695], "mean_distance_from_an_empty_site_of_Ti_to_its_neighbours_Å": [2.596, 2.605, 2.613]}, "saddle": {"mean_distance_from_Nb_to_its_4_nearest_Si_Å": [2.483, 2.491, 2.501], "mean_distance_from_an_empty_site_of_Ti_to_its_neighbours_less_any_that_has_left_its_site_Å": [2.73, 2.739, 2.747]}, "barrier_eV": [4.805, 4.787, 4.753]}}, "run_times": ["PBEsol relaxation and search for lower states of the perfect supercell, in the DFT code (96 atoms): 91 s on 32 vCPUs (AMD EPYC).", "PBEsol relaxation and search for lower states, in the DFT code (95 atoms): 285 s on 32 vCPUs (Intel Xeon).", "PBEsol relaxations and searches for lower states under strain of the perfect supercell, in the DFT code, 3 runs (96 atoms): 197 to 378 s each on 32 vCPUs (AMD EPYC).", "PBEsol relaxations and searches for lower states under strain, in the DFT code, 3 runs (95 atoms): 321 to 1,974 s each on 32 vCPUs (AMD EPYC, Intel Xeon).", "PBEsol saddle search, in the DFT code (95 atoms): 150 s on 32 vCPUs (Intel Xeon).", "PBEsol saddle search and search for lower states, in the DFT code (95 atoms): 425 s on 32 vCPUs (AMD EPYC).", "PBEsol saddle searches and searches for lower states under strain, in the DFT code, 3 runs (95 atoms): 787 to 1,519 s each on 32 vCPUs (AMD EPYC, Intel Xeon).", "r²SCAN relaxation and search for lower states of the perfect supercell, in the DFT code (96 atoms): 160 s on 32 vCPUs (AMD EPYC).", "r²SCAN relaxation and search for lower states, in the DFT code (95 atoms): 610 s on 32 vCPUs (AMD EPYC).", "r²SCAN saddle search and search for lower states, in the DFT code (95 atoms): 1,263 s on 32 vCPUs (Intel Xeon).", "RPBE relaxation and search for lower states of the perfect supercell, in the DFT code (96 atoms): 89 s on 32 vCPUs (AMD EPYC).", "RPBE relaxation and search for lower states, in the DFT code (95 atoms): 645 s on 32 vCPUs (Intel Xeon).", "RPBE saddle search and search for lower states, in the DFT code (95 atoms): 2,950 s on 32 vCPUs (Intel Xeon)."]}